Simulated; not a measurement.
{"formula": "Y4Pd3Ge", "space_group": "Pmm2", "property": "surface energy and work function", "of": {"face": "(0 1 1)", "terminations": ["Pd, with Pd at 0.66 Å, Y at 0.89 Å, Y at 1.79 Å and Ge at 2.02 Å beneath it as cut", "Y, with Y at 0.90 Å, Pd at 1.12 Å and Ge at 1.79 Å beneath it as cut"]}, "method": {"name": "r²SCAN on a slab", "program": "dft", "known_error": "In our r²SCAN tests, work functions were 0.2 eV too low on average and up to 0.7 (37 faces of 16 crystals), and five elements' mean surface energies within 21% of measurement; compounds' are untested."}, "notes": ["The surface stress is rough: in our test on one face of a metal, it went from 0.8 to 1.9 N/m with the mesh and the thickness.", "The cut breaks 20.0 Y–Pd (2.95 to 3.05 Å), 4.4 Y–Ge (2.98 Å), 4.4 Y–Y (3.67 to 3.68 Å), 2.2 Pd–Ge (2.79 Å) and 2.2 Pd–Pd (2.82 Å) bonds per nm², for the two new faces together.", "The slab's two sides differ, so its energy and stress are their means, and any pair of numbers is in the order of the terminations.", "The slab is bare and stoichiometric. A learned potential (PET-OMat) chose its cut and starting positions, from which r²SCAN relaxed it, with its middle held. A reconstruction may have been missed, and no other thickness was tried."], "values": {"mean_surface_energy_J_per_m2": 1.51, "work_function_eV": [3.77, 3.07], "mean_tensile_surface_stress_averaged_over_directions_N_per_m": 0.8, "outer_atoms_move_out_from_slab_middle_A": [{"Pd": -0.06}, {"Y": -0.29}]}, "structure": {"cell": {"a": 3.902, "b": 4.343, "c": 10.699}, "sites": [["Y", "1a", 0, 0, 0], ["Y", "1b", 0, 0.5, 0.2773], ["Y", "1c", 0.5, 0, 0.498], ["Y", "1d", 0.5, 0.5, 0.7749], ["Pd", "1a", 0, 0, 0.7217], ["Pd", "1b", 0, 0.5, 0.5534], ["Pd", "1c", 0.5, 0, 0.2185], ["Ge", "1d", 0.5, 0.5, 0.0546]], "relaxed_in": "r²SCAN", "starting_structure": "a calculated one from the Alexandria database", "slab": {"atoms": 24, "thickness_A": 12.1, "surface_cell": {"a": 3.9, "b": 11.55, "gamma": 90.0}}}, "ground_state": {"method": "r²SCAN", "program": "dft", "energy_above_hull_meV_per_atom": 24, "magnetic_order": "none"}, "notes_on_the_results": {"notes": ["Another cut of this face gives 1.47 J/m², as the mean of its two sides."]}, "run_times": {"this_property": ["The learned potential PET-OMat, first guess at the structure, which DFT may not use (8 atoms): 8 s on 4 vCPUs (AMD EPYC).", "The learned potential PET-OMat, screening and relaxations of candidate slabs, 3 runs (at most 112 atoms): from 21 s (1 face) to 2.1 min (13 faces) on 16 vCPUs (Intel Xeon), summing to 3.1 min.", "r²SCAN relaxation in a fixed cell, 5 runs (cell with vacuum): from 13 s (8 atoms, 90 k-points, 4 steps) to 3.4 min (24 atoms, 40 k-points, 4 steps) on 16 vCPUs, summing to 6.3 min.", "r²SCAN single point, 2 runs (8 atoms, 182 k-points, cell with vacuum): 49 to 52 s each on 4 vCPUs (Intel Xeon).", "r²SCAN single point, 6 runs: from 31 s (8 atoms, 1,274 k-points) to 60 s (8 atoms, 1,190 k-points) on 16 vCPUs, summing to 4.3 min.", "Together these used 3.8 vCPU-hours.", "These runs were for 5 cuts of its faces together."]}}